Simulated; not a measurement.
{"formula": "Zr2CoGe", "space_group": "Pmn2_1", "property": "electric field gradients and quadrupole couplings", "method": {"name": "r²SCAN", "program": "dft", "known_error": "In our tests on 74 crystals, none a known magnet or with a U, 83 quadrupole couplings lay typically 10% from the measured ones, but small ones can be far off, and in four salts with nearly degenerate d orbitals Fe's Mössbauer splittings were mostly 1.6 to 3 times too large."}, "notes": ["The gradients are for atoms at rest. Vzz is the tensor's principal value of largest size. A coupling is the size of eQVzz/h, for the isotope's tabulated quadrupole moment Q (Stone, IAEA, INDC(NDS)-0833, 2021). A site's number counts its element's sites in the structure's order.", "The gradients are those of the magnetic state, whose order, uneven filling of the orbitals or slight distortion can give a site a gradient or an asymmetry that the structure's symmetry forbids. Where it makes a site's atoms differ, the largest is given. An NQR line leaves out the hyperfine field of that order, which would split it.", "The remaining notes are on the crystal's structure and ground state.", "r²SCAN puts the magnetic metals Cr, Fe and Co too low in energy beside many of their compounds, so one that has been made can seem unstable, most of all where that element is among its competing phases.", "r²SCAN can give a metal moments that are too large, or that the real one lacks, and can choose the wrong order."], "caution": "Some of these results are doubtful; see the notes after them.", "structure": {"cell": {"a": 3.796, "b": 6.99, "c": 5.39}, "sites": [["Zr", "2a", 0, 0.0588, 0], ["Zr", "2a", 0, 0.5922, 0.233], ["Co", "2a", 0, 0.2069, 0.5112], ["Ge", "2a", 0, 0.7014, 0.7311]], "relaxed_in": "r²SCAN", "starting_structure": "a calculated one from the Open Quantum Materials Database"}, "values": {"sites": {"Zr1": {"Vzz_1e21_V_per_m2": -4.05, "asymmetry": 0.23, "isotope": "91Zr", "quadrupole_coupling_size_MHz": 17.2, "highest_NQR_line_MHz": 5.11}, "Zr2": {"Vzz_1e21_V_per_m2": -3.44, "asymmetry": 0.71, "isotope": "91Zr", "quadrupole_coupling_size_MHz": 14.6, "highest_NQR_line_MHz": 4.07}, "Co": {"Vzz_1e21_V_per_m2": 4.09, "asymmetry": 0.6, "Vzz_axis": "at 86° to its shortest bond (to Ge)", "isotope": "59Co", "quadrupole_coupling_size_MHz": 41.5, "highest_NQR_line_MHz": 8.56}, "Ge": {"Vzz_1e21_V_per_m2": -3.49, "asymmetry": 0.88, "isotope": "73Ge", "quadrupole_coupling_size_MHz": 16.5, "highest_NQR_line_MHz": 2.58}}}, "ground_state": {"method": "r²SCAN", "program": "dft", "energy_above_hull_meV_per_atom": 76, "magnetic_order": "antiferromagnetic"}, "notes_on_the_results": {"notes": ["By Löwdin's projections, Co's d orbitals hold 7.83 electrons, and dxy + dx²−y² − (dxz + dyz)/2 − dz² is +0.01, with z along the axis of Vzz. These counts move charge from anions to cations, so they compare only between sites with like neighbours, and to about 0.03 electron. A positive imbalance makes Vzz more positive, but uneven p orbitals, which aren't counted, often outweigh it.", "At Zr1, Zr2 and Ge, a coarser mesh of k-points may change the gradient by up to a quarter, or by 0.04 × 10²¹ V/m² where it is small.", "Where the asymmetry is near 1, Vzz's sign and axis say little.", "The remaining notes are on the crystal's structure and ground state.", "Another structure of this formula, one from Alexandria in space group P2_1/m, lies 11 meV per atom below the crystal."]}, "run_times": {"this_property": ["r²SCAN single point with electric field gradients, 2 runs (16 atoms, spin-polarised): 3.2 min (650 k-points) and 3.4 min (336 k-points) on 16 vCPUs (Intel Xeon).", "r²SCAN single point (16 atoms, 336 k-points, spin-polarised): 2.3 min on 16 vCPUs (Intel Xeon).", "Together these used 2.4 vCPU-hours."]}}